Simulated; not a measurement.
{"formula": "Er5Bi3", "space_group": "Pnma", "property": "relaxed structure and formation energy", "method": {"name": "r²SCAN+rVV10", "program": "our DFT code"}, "notes": ["A learned potential took the relaxation's first steps, and DFT finished it. No distortion of lower symmetry was looked for, except any that an order of spins or orbitals brings, so the crystal may be unstable against one.", "The values with spin–orbit coupling rest on a further run, with no atom moved. All the others leave it out. In our tests on four compounds of Pb, formation energies lay 0.12 eV per atom below measured enthalpies on average without the coupling, and 0.03 below with it. The coupling's change in the states at the Fermi level is from a coarse mesh of k-points, which in our tests left it up to 0.06 per eV per atom off.", "The hull is built from a list of measured and predicted phases of these elements, in the same method. Most of those were relaxed by a learned potential and then loosely by DFT, which in a few left the potential's cell as it was.", "The states at the Fermi level are averaged over about 0.1 eV.", "A label such as Er1 counts that element's sites, in the structure's order.", "The relaxed crystal is itself among the listed phases, one from the Materials Project.", "Er is calculated as trivalent, with its 4f electrons held in the core, so their moment and levels are left out. Its PAW file is pslibrary's, regenerated with an added f projector that was set by agreement with VASP.", "Its values with spin–orbit coupling are our DFT code's without it, plus the changes that VASP finds in r²SCAN, since our DFT code can't add it with our PAW files that hold 4f electrons in the core."], "structure": {"cell": {"a": 8.098, "b": 9.327, "c": 11.819}, "sites": [["Er", "4c", 0.024, 0.25, 0.0114], ["Er", "4c", 0.1857, 0.25, 0.282], ["Er", "4c", 0.3542, 0.25, 0.7847], ["Er", "8d", 0.1935, 0.0644, 0.5594], ["Bi", "4c", 0.4067, 0.25, 0.0423], ["Bi", "8d", 0.0657, 0.0042, 0.8258]], "relaxed_in": "r²SCAN+rVV10", "before_relaxation": {"source": "a calculated one from the Materials Project", "space_group": "Pnma", "cell": {"a": 8.161, "b": 9.378, "c": 11.903}, "sites": [["Er", "4c", 0.0234, 0.25, 0.0114], ["Er", "4c", 0.1855, 0.25, 0.2826], ["Er", "4c", 0.3546, 0.25, 0.7844], ["Er", "8d", 0.193, 0.0652, 0.559], ["Bi", "4c", 0.4059, 0.25, 0.0422], ["Bi", "8d", 0.0657, 0.0041, 0.8257]]}}, "values": {"formation_energy_eV_per_atom": -0.819, "energy_above_hull_meV_per_atom": 0, "band_gap_eV": 0.0, "states_at_fermi_level_per_eV_per_atom": 0.63, "unenhanced_sommerfeld_coefficient_mJ_per_K2_per_mol_of_atoms": 1.49, "density_g_per_cm3": 10.89, "volume_Å3_per_atom": 27.89, "magnetic_order_without_4f_moments": "none", "formation_energy_with_spin_orbit_eV_per_atom": -0.793, "band_gap_with_spin_orbit_eV": 0.0, "states_at_fermi_level_with_spin_orbit_per_eV_per_atom": 0.65, "dimensions_of_bonding": 3, "is_polar": false, "nearest_neighbours_Å": {"Er–Bi": 3.05}, "neighbours": {"Er1": "5 Bi (1 at 3.12, 2 at 3.14 and 2 at 3.19 Å) and 8 Er at 3.30 to 3.79 Å", "Er2": "6 Bi at 3.07 to 3.37 Å and 4 Er (1 at 3.46, 1 at 3.67 and 2 at 3.71 Å)", "Er3": "5 Bi (1 at 3.07, 2 at 3.15 and 2 at 3.31 Å) and 6 Er at 3.43 to 3.79 Å", "Er4": "5 Bi at 3.05 to 3.44 Å and 7 Er at 3.30 to 3.76 Å", "Bi1": "8 Er at 3.05 to 3.35 Å [triangular dodecahedron]", "Bi2": "9 Er at 3.14 to 3.44 Å"}, "lowest_mixture_of_other_formulas": [{"formula": "Er2Bi", "space_group": "P4/nmm", "share_of_atoms": 0.75, "formation_energy_eV_per_atom": -0.725, "structure_is_from": "Alexandria"}, {"formula": "ErBi", "space_group": "Fm-3m", "share_of_atoms": 0.25, "formation_energy_eV_per_atom": -1.061, "structure_is_from": "the Materials Project"}], "energy_above_that_mixture_meV_per_atom": -10}, "notes_on_the_results": {"notes": ["The formation energy is relative to hcp Er (with weak ferromagnetic 5d moments in r²SCAN+rVV10; another order or stacking of that metal may lie slightly lower) and rhombohedral Bi.", "Another structure of this formula, one from the Materials Project in space group Pnma too, lies 5 meV per atom above the crystal, which counts as a tie, and has nearly the same volume.", "Formation energies here have false steps from one lanthanide to the next. The energy above the hull mostly cancels these steps. These calculations overstate the lanthanides' contraction.", "No lower state came from starting with parallel or opposed spins.", "In r²SCAN+rVV10 the crystal came out without moments, but a metal with much Er can have a lower state with weak 5d moments, as the element has. Its formation energy, and any height above the hull, would then be slightly too high."], "on_the_method": {"known_error": "On compounds with a large volume per atom in our tests, it missed measured formation enthalpies by 0.06 eV per atom and volumes by 1.7% on average. Its competing phases and elements may have used any of our builds. Put on one zero, their energies agreed within 0.13 meV per atom in nine of ten, but about one magnetic run in fifty ended in another state."}}, "run_times": {"relaxation_and_ground_state": ["The learned potential PET-OMat, first guess at the structure, which DFT may not use (32 atoms): 8 s on 4 vCPUs (AMD EPYC).", "Our DFT code, r²SCAN+rVV10 single point, 17 runs: from 18 s (32 atoms, 54 k-points, light settings) to 2.0 min (32 atoms, 54 k-points, spin-polarised, light settings) on 16 vCPUs (Intel Xeon), summing to 20 min.", "Our DFT code, r²SCAN+rVV10 relaxation (32 atoms, 54 k-points, 6 steps): 45 s on 16 vCPUs (Intel Xeon).", "Our DFT code, r²SCAN+rVV10 single point with band energies (32 atoms, 72 k-points, bands at 72 k-points): 88 s on 16 vCPUs (Intel Xeon)."]}}